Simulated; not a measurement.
{"series": "Core levels after adsorption of TiCl4 on the bare nonpolar faces of hexagonal semiconductors", "what_changes": "the compound", "about": "These values are gathered from the members' own records, and the series may have further members that aren't given here. A pair of members is compared in the methods that have both. The methods disagree on it if two put it in opposite orders, each by more than any stated margin, and it's otherwise too close to tell if one is within that margin. Signs are counted likewise. A percentage is null where the mean size is within the margin. Agreement between methods doesn't show that they're right.", "quantities": [{"quantity": "Ti 2p3/2 binding energy from the clean face's vacuum level, in eV", "methods_and_checks": ["Plane-wave PAW DFT in VASP 6.6.1, as the difference of total energies with and without a core hole, corrected on a surface for the hole's periodic images. Each functional takes the same structure, which r²SCAN+rVV10 in our DFT code relaxed, mostly from a learned potential's proposal. Each element's binding energies are tied to one measured line, so the functionals' agreement on their size shows little, and it's their changes between members that test them. The runs have a frozen core, and on our test molecules r²SCAN's 2p shifts of Al, Si, P and S were on average 6 to 7% larger than all-electron PySCF's, by up to 0.6 eV, and some metals' were off by as large a share or more. A small shift whose initial- and final-state parts nearly cancel can be off by a larger one. A member with unlike atoms of an element gives the sort that its note names. Unless the quantity names an element, that atom can be of another element from one member to the next, as the one that binds comes first. Outside metals each face has its own zero, its vacuum level, so a change of binding energy between faces includes that of their potentials, and spectra wouldn't show it as it stands. Members can differ in their site and coverage, and their own records have the known errors."], "members": [{"member": "bare AlN(10-10)", "note": "2p3/2 of Ti in TiCl4, bonded to 4 Cl, and to 2 N of the surface; its own record has a doubt; its sort is unchecked against measurements. Its energy was slow to settle, probably as electrons drifted into a level that the hole pulls down, so every functional's value may include some or all of that transfer. Its values, but for PBEsol's, are from a second start, which stops sooner, with less transfer of electrons, and where a transfer is real the first may be the better.", "r²SCAN": 462.23, "HSE06": 462.28, "PBEsol": 461.86}, {"member": "bare GaN(10-10)", "note": "2p3/2 of Ti in TiCl4, bonded to 4 Cl, and to 2 N of the surface; its own record has a doubt; its sort is unchecked against measurements. Its energy was slow to settle, probably as electrons drifted into a level that the hole pulls down, so every functional's value may include some or all of that transfer.", "r²SCAN": 461.98, "HSE06": 462.21, "PBEsol": 461.72}], "agreement": {"margin": 0.1, "all methods": {"on_each_member's_sign": {"agree": 2, "disagree": 0}, "on_each_pair's_order": {"agree": 0, "disagree": 0, "too_close_to_tell": 1}}, "HSE06 against r²SCAN": {"on_each_member's_sign": {"agree": 2, "disagree": 0}, "on_each_pair's_order": {"agree": 0, "disagree": 0, "too_close_to_tell": 1}, "mean_difference": 0.14, "mean_absolute_difference_as_percent_of_the_mean_size": 0.0, "mean_absolute_difference_in_changes_between_members_as_percent_of_their_mean_size": 72.0}, "PBEsol against r²SCAN": {"on_each_member's_sign": {"agree": 2, "disagree": 0}, "on_each_pair's_order": {"agree": 1, "disagree": 0}, "mean_difference": -0.315, "mean_absolute_difference_as_percent_of_the_mean_size": 0.1, "mean_absolute_difference_in_changes_between_members_as_percent_of_their_mean_size": 44.0}}}, {"quantity": "shift from free TiCl4's Ti bonded to 4 Cl, in eV", "methods_and_checks": ["Plane-wave PAW DFT in VASP 6.6.1, as the difference of total energies with and without a core hole, corrected on a surface for the hole's periodic images. Each functional takes the same structure, which r²SCAN+rVV10 in our DFT code relaxed, mostly from a learned potential's proposal. Each element's binding energies are tied to one measured line, so the functionals' agreement on their size shows little, and it's their changes between members that test them. The runs have a frozen core, and on our test molecules r²SCAN's 2p shifts of Al, Si, P and S were on average 6 to 7% larger than all-electron PySCF's, by up to 0.6 eV, and some metals' were off by as large a share or more. A small shift whose initial- and final-state parts nearly cancel can be off by a larger one. A member with unlike atoms of an element gives the sort that its note names. Unless the quantity names an element, that atom can be of another element from one member to the next, as the one that binds comes first. Outside metals each face has its own zero, its vacuum level, so a change of binding energy between faces includes that of their potentials, and spectra wouldn't show it as it stands. Members can differ in their site and coverage, and their own records have the known errors."], "members": [{"member": "bare AlN(10-10)", "note": "2p3/2 of Ti in TiCl4, bonded to 4 Cl, and to 2 N of the surface; counted from free TiCl4's Ti bonded to 4 Cl; its own record has a doubt; its sort is unchecked against measurements. Its energy was slow to settle, probably as electrons drifted into a level that the hole pulls down, so every functional's value may include some or all of that transfer. Its values, but for PBEsol's, are from a second start, which stops sooner, with less transfer of electrons, and where a transfer is real the first may be the better.", "r²SCAN": -2.73, "HSE06": -2.68, "PBEsol": -2.69}, {"member": "bare GaN(10-10)", "note": "2p3/2 of Ti in TiCl4, bonded to 4 Cl, and to 2 N of the surface; counted from free TiCl4's Ti bonded to 4 Cl; its own record has a doubt; its sort is unchecked against measurements. Its energy was slow to settle, probably as electrons drifted into a level that the hole pulls down, so every functional's value may include some or all of that transfer.", "r²SCAN": -2.97, "HSE06": -2.75, "PBEsol": -2.84}], "agreement": {"margin": 0.1, "all methods": {"on_each_member's_sign": {"agree": 2, "disagree": 0}, "on_each_pair's_order": {"agree": 0, "disagree": 0, "too_close_to_tell": 1}}, "HSE06 against r²SCAN": {"on_each_member's_sign": {"agree": 2, "disagree": 0}, "on_each_pair's_order": {"agree": 0, "disagree": 0, "too_close_to_tell": 1}, "mean_difference": 0.135, "mean_absolute_difference_as_percent_of_the_mean_size": 4.7, "mean_absolute_difference_in_changes_between_members_as_percent_of_their_mean_size": 70.8}, "PBEsol against r²SCAN": {"on_each_member's_sign": {"agree": 2, "disagree": 0}, "on_each_pair's_order": {"agree": 1, "disagree": 0}, "mean_difference": 0.085, "mean_absolute_difference_as_percent_of_the_mean_size": 3.0, "mean_absolute_difference_in_changes_between_members_as_percent_of_their_mean_size": 37.5}}}, {"quantity": "Cl 2p3/2 binding energy from the clean face's vacuum level, in eV", "methods_and_checks": ["Plane-wave PAW DFT in VASP 6.6.1, as the difference of total energies with and without a core hole, corrected on a surface for the hole's periodic images. Each functional takes the same structure, which r²SCAN+rVV10 in our DFT code relaxed, mostly from a learned potential's proposal. Each element's binding energies are tied to one measured line, so the functionals' agreement on their size shows little, and it's their changes between members that test them. The runs have a frozen core, and on our test molecules r²SCAN's 2p shifts of Al, Si, P and S were on average 6 to 7% larger than all-electron PySCF's, by up to 0.6 eV, and some metals' were off by as large a share or more. A small shift whose initial- and final-state parts nearly cancel can be off by a larger one. A member with unlike atoms of an element gives the sort that its note names. Unless the quantity names an element, that atom can be of another element from one member to the next, as the one that binds comes first. Outside metals each face has its own zero, its vacuum level, so a change of binding energy between faces includes that of their potentials, and spectra wouldn't show it as it stands. Members can differ in their site and coverage, and their own records have the known errors."], "members": [{"member": "bare AlN(10-10)", "note": "2p3/2 of Cl in TiCl4, bonded to Ti, and to Al of the surface; its own record has a doubt; its sort is unchecked against measurements", "r²SCAN": 204.05, "HSE06": 204.06, "PBEsol": 204.06}, {"member": "bare GaN(10-10)", "note": "2p3/2 of Cl in TiCl4, bonded to Ti, and to Ga of the surface; its own record has a doubt; its sort is unchecked against measurements", "r²SCAN": 203.84, "HSE06": 203.85, "PBEsol": 203.87}], "agreement": {"margin": 0.1, "all methods": {"on_each_member's_sign": {"agree": 2, "disagree": 0}, "on_each_pair's_order": {"agree": 1, "disagree": 0}}, "HSE06 against r²SCAN": {"on_each_member's_sign": {"agree": 2, "disagree": 0}, "on_each_pair's_order": {"agree": 1, "disagree": 0}, "mean_difference": 0.01, "mean_absolute_difference_as_percent_of_the_mean_size": 0.0, "mean_absolute_difference_in_changes_between_members_as_percent_of_their_mean_size": 0.0}, "PBEsol against r²SCAN": {"on_each_member's_sign": {"agree": 2, "disagree": 0}, "on_each_pair's_order": {"agree": 1, "disagree": 0}, "mean_difference": 0.02, "mean_absolute_difference_as_percent_of_the_mean_size": 0.0, "mean_absolute_difference_in_changes_between_members_as_percent_of_their_mean_size": 9.5}}}, {"quantity": "shift from free TiCl4's Cl bonded to Ti, in eV", "methods_and_checks": ["Plane-wave PAW DFT in VASP 6.6.1, as the difference of total energies with and without a core hole, corrected on a surface for the hole's periodic images. Each functional takes the same structure, which r²SCAN+rVV10 in our DFT code relaxed, mostly from a learned potential's proposal. Each element's binding energies are tied to one measured line, so the functionals' agreement on their size shows little, and it's their changes between members that test them. The runs have a frozen core, and on our test molecules r²SCAN's 2p shifts of Al, Si, P and S were on average 6 to 7% larger than all-electron PySCF's, by up to 0.6 eV, and some metals' were off by as large a share or more. A small shift whose initial- and final-state parts nearly cancel can be off by a larger one. A member with unlike atoms of an element gives the sort that its note names. Unless the quantity names an element, that atom can be of another element from one member to the next, as the one that binds comes first. Outside metals each face has its own zero, its vacuum level, so a change of binding energy between faces includes that of their potentials, and spectra wouldn't show it as it stands. Members can differ in their site and coverage, and their own records have the known errors."], "members": [{"member": "bare AlN(10-10)", "note": "2p3/2 of Cl in TiCl4, bonded to Ti, and to Al of the surface; counted from free TiCl4's Cl bonded to Ti; its own record has a doubt; its sort is unchecked against measurements", "r²SCAN": -1.98, "HSE06": -2.01, "PBEsol": -1.97}, {"member": "bare GaN(10-10)", "note": "2p3/2 of Cl in TiCl4, bonded to Ti, and to Ga of the surface; counted from free TiCl4's Cl bonded to Ti; its own record has a doubt; its sort is unchecked against measurements", "r²SCAN": -2.19, "HSE06": -2.22, "PBEsol": -2.16}], "agreement": {"margin": 0.1, "all methods": {"on_each_member's_sign": {"agree": 2, "disagree": 0}, "on_each_pair's_order": {"agree": 1, "disagree": 0}}, "HSE06 against r²SCAN": {"on_each_member's_sign": {"agree": 2, "disagree": 0}, "on_each_pair's_order": {"agree": 1, "disagree": 0}, "mean_difference": -0.03, "mean_absolute_difference_as_percent_of_the_mean_size": 1.4, "mean_absolute_difference_in_changes_between_members_as_percent_of_their_mean_size": 0.0}, "PBEsol against r²SCAN": {"on_each_member's_sign": {"agree": 2, "disagree": 0}, "on_each_pair's_order": {"agree": 1, "disagree": 0}, "mean_difference": 0.02, "mean_absolute_difference_as_percent_of_the_mean_size": 1.0, "mean_absolute_difference_in_changes_between_members_as_percent_of_their_mean_size": 9.5}}}, {"quantity": "shift from the substrate's own line, of a surface atom that the species has changed, in eV", "methods_and_checks": ["Plane-wave PAW DFT in VASP 6.6.1, as the difference of total energies with and without a core hole, corrected on a surface for the hole's periodic images. Each functional takes the same structure, which r²SCAN+rVV10 in our DFT code relaxed, mostly from a learned potential's proposal. Each element's binding energies are tied to one measured line, so the functionals' agreement on their size shows little, and it's their changes between members that test them. The runs have a frozen core, and on our test molecules r²SCAN's 2p shifts of Al, Si, P and S were on average 6 to 7% larger than all-electron PySCF's, by up to 0.6 eV, and some metals' were off by as large a share or more. A small shift whose initial- and final-state parts nearly cancel can be off by a larger one. A member with unlike atoms of an element gives the sort that its note names. Unless the quantity names an element, that atom can be of another element from one member to the next, as the one that binds comes first. Outside metals each face has its own zero, its vacuum level, so a change of binding energy between faces includes that of their potentials, and spectra wouldn't show it as it stands. Members can differ in their site and coverage, and their own records have the known errors."], "members": [{"member": "bare AlN(10-10)", "note": "2p3/2 of surface Al bonded to 3 N, and to Cl of the species; the mean of 2 at 0.47 and 2 at 1.23 in r²SCAN; its own record has a doubt; its sort is unchecked against measurements", "r²SCAN": 0.85, "HSE06": 0.9, "PBEsol": 0.78}, {"member": "bare GaN(10-10)", "note": "2p3/2 of surface Ga bonded to 3 N, and to Cl of the species; the mean of 2 at 0.32 and 2 at 0.97 in r²SCAN; its own record has a doubt; its sort is unchecked against measurements", "r²SCAN": 0.65, "HSE06": 0.71, "PBEsol": 0.59}], "agreement": {"margin": 0.1, "all methods": {"on_each_member's_sign": {"agree": 2, "disagree": 0}, "on_each_pair's_order": {"agree": 1, "disagree": 0}}, "HSE06 against r²SCAN": {"on_each_member's_sign": {"agree": 2, "disagree": 0}, "on_each_pair's_order": {"agree": 1, "disagree": 0}, "mean_difference": 0.055, "mean_absolute_difference_as_percent_of_the_mean_size": 7.3, "mean_absolute_difference_in_changes_between_members_as_percent_of_their_mean_size": 5.0}, "PBEsol against r²SCAN": {"on_each_member's_sign": {"agree": 2, "disagree": 0}, "on_each_pair's_order": {"agree": 1, "disagree": 0}, "mean_difference": -0.065, "mean_absolute_difference_as_percent_of_the_mean_size": 8.7, "mean_absolute_difference_in_changes_between_members_as_percent_of_their_mean_size": 5.0}}}]}